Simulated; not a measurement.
{"material": "amorphous Ge₂₃Se₄₇Te₃₀", "nominal_atomic_percent": {"Ge": 23.0, "Se": 47.0, "Te": 30.0}, "how_its_cells_were_made": "A learned potential (a NEP) cooled 6 melts of about 100 atoms (starting temperature 1200 K) at 0.7 K/ps, under 0.3 GPa, and another, PET-MAD, annealed them. VASP, in r²SCAN+rVV10 without spin, then relaxed each glass's atoms and volume at 0 K. The melts were cooled under a load, which was chosen to bring six trial glasses near their measured densities. So fast a quench leaves more disorder than a real glass has, and the composition may really crystallise or unmix.", "cell": "Number 6 of 6. One cell's values scatter about the glass's.", "atoms_in_the_cell": {"Ge": 23, "Se": 47, "Te": 30}, "structure": {"method": "A learned potential's quench, last relaxed in r²SCAN+rVV10 by our DFT code.", "cubic_cell_side_angstrom": 14.788, "positions_angstrom": {"Ge": [[0.61, 7.2, 4.51], [7.37, 0.27, 3.9], [0.29, 8.93, 13.84], [9.18, 2.97, 11.72], [7.4, 11.13, 10.55], [13.68, 13.76, 7.13], [13.29, 1.37, 4.31], [2.12, 12.03, 7.63], [14.5, 12.47, 13.98], [13.12, 4.81, 2.87], [7.54, 11.72, 2.39], [7.04, 12.21, 13.79], [6.81, 8.79, 0.45], [7.72, 9.68, 7.31], [3.15, 6.2, 6.88], [3.53, 7.1, 0.07], [9.53, 14.2, 0.74], [0.35, 10.88, 4.98], [10.72, 3.16, 0.57], [11.64, 1.17, 9.49], [4.56, 9.32, 8.59], [11.27, 10.68, 12.77], [12.93, 14.42, 1.85]], "Se": [[5.85, 12.61, 0.97], [0.64, 5.24, 3.16], [7.4, 6.6, 14.37], [14.62, 0.95, 6.23], [11.75, 2.98, 7.94], [1.43, 9.94, 6.82], [8.99, 0.79, 5.56], [9.63, 0.82, 10.71], [4.6, 5.46, 1.41], [7.66, 9.36, 2.65], [1.48, 12.65, 3.87], [12.14, 3.43, 4.52], [5.75, 12.49, 11.84], [13.07, 11.87, 5.78], [1.22, 7.36, 0.57], [9.84, 12.17, 1.88], [1.54, 10.98, 13.98], [7.99, 0.95, 1.69], [7.29, 2.97, 13.16], [9.52, 10.18, 5.82], [0.41, 13.17, 8.87], [7.27, 11.82, 8.28], [1.15, 4.06, 13.1], [14.51, 9.17, 3.45], [3.61, 11.4, 9.35], [2.94, 7.6, 8.84], [13.51, 12.17, 1.4], [14.66, 1.15, 2.37], [8.88, 13.65, 13.32], [5.53, 9.29, 6.37], [11.72, 6.69, 3.3], [2.96, 7.4, 4.83], [6.85, 12.75, 4.4], [0.46, 14.76, 13.84], [5.62, 1.82, 4.41], [8.08, 10.11, 13.71], [11.11, 3.65, 12.92], [12.98, 12.38, 12.2], [13.34, 0.96, 11.11], [8.67, 4.45, 9.9], [8.04, 7.57, 8.45], [11.64, 14.51, 3.84], [13.06, 3.98, 0.69], [4.49, 9.23, 0.6], [11.49, 14.07, 8.0], [11.6, 0.45, 0.03], [3.77, 6.85, 12.52]], "Te": [[3.34, 13.15, 5.59], [6.09, 8.88, 10.68], [11.08, 4.98, 9.35], [12.22, 8.74, 10.9], [9.23, 7.23, 12.66], [0.53, 1.97, 9.89], [0.21, 4.56, 10.79], [0.12, 8.06, 11.38], [3.9, 3.33, 9.06], [3.28, 1.16, 7.4], [9.73, 6.01, 1.83], [5.26, 4.71, 6.98], [3.61, 4.29, 12.51], [11.67, 6.65, 13.87], [11.37, 8.72, 6.84], [3.72, 2.99, 0.72], [3.0, 0.09, 14.21], [1.09, 4.62, 7.21], [6.75, 6.4, 4.69], [12.76, 8.98, 0.25], [7.51, 1.66, 7.45], [5.58, 14.56, 8.02], [6.3, 0.65, 12.43], [8.94, 6.25, 6.44], [14.11, 6.65, 6.68], [12.8, 10.33, 8.58], [8.04, 4.38, 3.33], [3.65, 1.03, 11.62], [9.99, 11.21, 10.35], [3.48, 1.41, 3.1]]}}, "density": {"method": "The volume that VASP's r²SCAN+rVV10 gave after the learned potential's quench.", "known_error": "It was about 4% under the measured density in 32 chalcogenide glasses and films.", "g_per_cm3": 4.73}, "thermal_conductivity": {"method": "Calculated by the harmonic theory of Allen and Feldman, in r²SCAN+rVV10 without spin, by our plane-wave PAW DFT code. That relaxed the cell's atoms again at its volume, to 0.003 eV/Å, and found its force constants by perturbation theory, at 300 eV and Γ. They were interpolated to 4×4×4 wavevectors, with the long-ranged forces of the Born charges. A mode's diffusivity sums its couplings to the others by the heat flux, and we gave that sum's delta function a Gaussian's standard deviation of 0.35 meV, which is four spacings of the lower half of the modes. The modes have Bose–Einstein statistics, and the structure is frozen at every temperature. Anharmonicity, the long free paths of sound waves, any electrons' heat and a film's interfaces are left out.", "known_error": "It usually reads low, and it failed its check on changes. For about 35 chalcogenide glasses and films at room temperature, it gave a median of about 0.75 of the measured value, and 0.6 to 1.15 for eight in ten. Most bulk selenides read about 0.7, as did Ge₂Sb₂Te₅, the best-measured film, while one laboratory's films and two Te-rich glasses mostly read high. It followed the changes among bulk Ge–Ga–Se glasses, but among like tellurides it did worse than assuming none. Other temperatures are unchecked, and many such glasses soften or crystallise below 600 K.", "at_300_k_w_per_m_k": 0.138, "along_x_y_and_z_at_300_k_w_per_m_k": [0.143, 0.157, 0.114], "by_temperature_w_per_m_k": {"100 K": 0.126, "150 K": 0.133, "200 K": 0.136, "250 K": 0.137, "300 K": 0.138, "400 K": 0.138, "500 K": 0.139, "600 K": 0.139}}, "dielectric_response": {"method": "Perturbation theory in r²SCAN+rVV10 by our DFT code, on one shifted k-point, with the ions' part from the harmonic modes at Γ. One soft mode can dominate that part in a cell.", "known_error": "These weren't checked against measurements, and defect levels in a quenched cell's gap can inflate them. In 99 chalcogenide cells the electronic constant was a median 6% above that of a method in VASP, and the static one 9%.", "electronic_dielectric_constant": 9.09, "static_dielectric_constant": 14.0, "mean_born_charges_e": {"Ge": 2.5, "Se": -1.35, "Te": 0.19}}, "run_times": ["r²SCAN+rVV10 relaxation, perturbation theory with a field and Allen–Feldman sums in our DFT code (100 atoms): 1,431 s on 16 vCPUs (AMD EPYC)."]}